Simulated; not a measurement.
{"formula": "Sc2OBr3", "space_group": "C2/m", "property": "orbital make-up of the electronic states", "method": {"name": "r²SCAN+rVV10, with Löwdin's projections of the states", "program": "our DFT code", "known_error": "In our tests on 61 crystals, our DFT code and VASP agreed within 0.05 eV on a centre and 1 point on a share nine times in ten, but another choice of orbitals often changes a share by 10 to 60% of itself, and typically moves a centre by 0.1 eV, or by 0.3 for an early metal's d and 0.7 for a metal's p."}, "notes": ["Our DFT code projects the states on free atoms' orbitals, made orthogonal by Löwdin's method, and our own script averages over energy, so counts and shares are approximate.", "A shell's centre is the mean energy of the middle 80% of its filled states, over all its element's atoms, and its marks are the means around their 10% and 90% points. Its count includes its share of the bonds, so a formally empty shell has one too.", "What a shell has below the lowest energy that is counted, as in the 2s bands of N, O and F, is left out, so its count can be short.", "Energies are from the valence-band top, and states are counted down to −12 eV. A shell may have gaps between its marks, so its centre is a mean and needn't be a level. Weight in a distant band can pull a mark far out, and the centre too.", "The shares of the highest filled and the lowest empty state are means over any states that are degenerate with them. Those within 0.3 eV can differ, since a flatter band nearby can outweigh that state.", "The rest of the states lies in shells that aren't named, such as most elements' outer s, or in no orbital, as between the atoms. Most metals' empty p shells aren't projected on, so their neighbours' counts and shares take in part of that weight.", "The d shell of Sc is wide enough to take in part of the neighbours' states, so its weight in the filled states can be too high.", "These states are calculated without spin–orbit coupling, which would split Br 4p."], "caution": "The crystal's structure or ground state is in some doubt; see the notes after the results.", "structure": {"cell": {"a": 16.911, "b": 3.655, "c": 9.871, "beta": 110.08}, "sites": [["Sc", "4i", 0.0798, 0, 0.4668], ["Sc", "4i", 0.4212, 0, 0.247], ["O", "4i", 0.0471, 0, 0.649], ["Br", "4i", 0.1418, 0, 0.9657], ["Br", "4i", 0.2992, 0, 0.3686], ["Br", "4i", 0.4178, 0, 0.7452]], "relaxed_in": "r²SCAN+rVV10", "starting_structure": "a calculated one from the Alexandria database"}, "values": {"filled_shells": {"Sc 3d": {"electrons_per_atom": 1.5, "centre_eV": -4.14, "lower_mark_eV": -6.7, "upper_mark_eV": -0.1}, "O 2p": {"electrons_per_atom": 4.9, "centre_eV": -6.17, "lower_mark_eV": -6.9, "upper_mark_eV": -4.3}, "Br 4p": {"electrons_per_atom": 5.4, "centre_eV": -4.46, "lower_mark_eV": -6.0, "upper_mark_eV": -3.2}}, "shares_within_0.3_eV_of_the_valence_band_top_percent": {"Sc 3d": 79, "O 2p": 7, "Br 4p": 6, "the rest": 9}, "shares_within_0.3_eV_of_the_conduction_band_bottom_percent": {"Sc 3d": 87, "Br 4p": 9, "the rest": 4}, "shares_of_the_highest_filled_state_percent": {"Sc 3d": 81, "O 2p": 8, "Br 4p": 3, "the rest": 8}, "shares_of_the_lowest_empty_state_percent": {"Sc 3d": 79, "Br 4p": 13, "O 2p": 1, "the rest": 6}}, "ground_state": {"method": "r²SCAN+rVV10", "program": "our DFT code", "energy_above_hull_meV_per_atom": 6, "magnetic_order": "none"}, "notes_on_the_results": {"notes": ["The remaining notes are on the crystal's structure and ground state.", "At its size, the gap in r²SCAN+rVV10 is typically 20 to 40% too narrow, by our tests, and can be under half the real one."]}, "run_times": {"this_property": ["Our DFT code, r²SCAN+rVV10 single point with density of states (12 atoms, 256 k-points, 1,536-point k-mesh for the density of states): 73 s on 16 vCPUs (Intel Xeon)."]}}